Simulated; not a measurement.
{"formula": "Sr3ScP3", "space_group": "P2_1/c", "property": "Bader charges", "method": {"name": "r²SCAN+rVV10, with Bader's analysis of the density", "program": "our DFT code", "known_error": "In our tests on over 100 crystals, our DFT code's and VASP's mean charges of an element differed by 0.01 e in the median, and by about 0.3 e at most, in perchlorates, where our DFT code's match a calculation with all the electrons."}, "notes": ["Sites are numbered by element in the order of the structure's list, and are given only where an element's atoms differ by 0.05 e or more.", "A Bader charge is not an oxidation state: in a salt it's usually smaller, and in an alloy it also counts how the atoms share the space.", "Our own script averages the atoms' charges, and gives any maximum of the density on a bond between two like atoms of a non-metal or metalloid to those atoms.", "The remaining notes are on the crystal's structure and ground state.", "The gap in r²SCAN+rVV10 is typically 20 to 30% too narrow, by our tests."], "caution": "The crystal's structure or ground state is in some doubt; see the notes after the results.", "values": {"mean_charges_e": {"Sr": 1.43, "Sc": 1.6, "P": -1.97}, "charges_of_unlike_sites_e": {"Sr1": 1.43, "Sr2": 1.41, "Sr3": 1.46, "P1": -1.94, "P2": -1.99, "P3": -1.97}, "mean_basin_volumes_Å3": {"Sr": 21.1, "Sc": 11.7, "P": 42.3}}, "structure": {"cell": {"a": 8.717, "b": 7.664, "c": 12.157, "beta": 96.72}, "sites": [["Sr", "4e", 0.0901, 0.1666, 0.1269], ["Sr", "4e", 0.3125, 0.7356, 0.79], ["Sr", "4e", 0.4008, 0.2336, 0.9201], ["Sc", "4e", 0.1716, 0.5882, 0.0486], ["P", "4e", 0.0842, 0.0584, 0.3644], ["P", "4e", 0.2584, 0.6068, 0.5131], ["P", "4e", 0.3805, 0.0766, 0.6636]], "relaxed_in": "r²SCAN+rVV10", "starting_structure": "a calculated one from the Alexandria database"}, "ground_state": {"method": "r²SCAN+rVV10", "program": "our DFT code", "energy_above_hull_meV_per_atom": 33, "magnetic_order": "none"}, "notes_on_the_results": {"notes": ["The remaining notes are on the crystal's structure and ground state.", "The crystal lies 33 meV per atom above another structure of this formula, one built by analogy with a form of Sr₃InP₃, in space group Pnma."]}, "run_times": {"this_property": ["Our DFT code, r²SCAN+rVV10 single point with Bader charges (28 atoms, 48 k-points): 23 s on 16 vCPUs (AMD EPYC)."]}}